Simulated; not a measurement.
{"formula": "Mn2Zr3S8", "space_group": "C2/m", "property": "refractive index and optical absorption", "method": {"name": "r²SCAN by independent particles, moved to HSE06's gap, without excitons, local fields, phonons or spin–orbit coupling", "program": "dft", "known_error": "We have no test on magnets, and in our tests on 54 other crystals with direct gaps over 1.2 eV, it missed the refractive index measured below the gap by 3% on average."}, "notes": ["The onsets share the error of HSE06's gap. In our tests on eight chalcogenides of divalent manganese, HSE06 missed the measured gap by 0.3 eV on average, and was about 1 eV too narrow in the one oxide.", "The remaining notes are on the crystal's structure and ground state.", "r²SCAN can choose the wrong magnetic order, or give one to a crystal that really has none."], "caution": "Some of these results are doubtful; see the notes after them.", "structure": {"cell": {"a": 11.996, "b": 7.337, "c": 6.456, "beta": 95.66}, "sites": [["Mn", "4i", 0.2818, 0, 0.9399], ["Zr", "2a", 0, 0, 0], ["Zr", "4h", 0, 0.2543, 0.5], ["S", "4i", 0.1185, 0, 0.3486], ["S", "4i", 0.3807, 0, 0.6309], ["S", "8j", 0.1278, 0.239, 0.851]], "relaxed_in": "r²SCAN", "starting_structure": "a calculated one from the Alexandria database"}, "values": {"refractive_index_at_long_wavelengths": 2.9, "electronic_permittivity": 8.4, "refractive_index_at_589_nm": 3.58, "refractive_index_at_589_nm_by_polarisation": {"at 26° from c": 3.44, "at 31° from a": 3.6, "along b": 3.69}, "birefringence_at_long_wavelengths": 0.098, "birefringence_at_589_nm": 0.246, "abbe_number": null, "onset_of_direct_absorption_at_1_per_μm_eV": 1.8, "onset_above_band_gap_eV": 0.47, "onset_of_direct_absorption_at_10_per_μm_eV": 2.24, "direct_absorption_at_589_nm_per_μm": 4.9, "efficiency_of_an_ideal_solar_cell_0.5_μm_thick_by_direct_absorption_percent": 19.9}, "ground_state": {"method": "r²SCAN", "program": "dft", "energy_above_hull_meV_per_atom": 37, "magnetic_order": "antiferromagnetic"}, "notes_on_the_results": {"notes": ["Every transition is moved up by 0.67 eV, which makes the least direct gap 1.32 eV, as in HSE06. That is also its band gap.", "The transition across r²SCAN's least direct gap is forbidden or nearly so: its Kane energy 2|p|²/m is under 0.01 eV. The first transition at that point whose mean Kane energy is 1 eV or more lies 1.11 eV higher.", "Direct absorption that is under 1 per μm, but can still matter in a thick piece, begins at the least direct gap of 1.32 eV.", "Some polarisation reaches 1 per μm at 1.77 eV, and at 1.97 eV all of them do, a spread of 0.20 eV. The first polarisation lies at 27° from c and the last at 27° from a, 84° apart.", "Up to 8 eV, the mean ε₂, smoothed by 0.1 eV, has peaks of 9.5 at 3.5 eV and 7.9 at 7.1 eV.", "Light of 589 nm lies above the direct gap, so the index there is the real part of a complex one, which we haven't tested and which can change fast with the wavelength. The mean index doesn't rise from 656 nm to 486, where it is 3.41 and 3.36, so it has no Abbe number.", "Sunlight (AM1.5G) offers 35.4 mA/cm² above the band gap of 1.32 eV, of which a film 500 nm thick on a mirror, with no reflection at its front, absorbs 21.3. With only the radiative loss of a perfect absorber with that gap, a film's efficiency would be 19.9%. That is as uncertain as the absorption near the edge.", "The shift exceeds the gap that it corrects, so the strength of the absorption near the edge is uncertain. Where that absorption is strong, the index is uncertain too, even at long wavelengths. In a magnet one shift for all transitions is crude, and those within an ion's own shell, which colour many such crystals, are missing.", "The remaining notes are on the crystal's structure and ground state.", "Without a U, the gap in r²SCAN of a compound with moments on an open d shell can be several times too narrow."]}, "run_times": {"this_property": ["HSE06 single point with band energies (26 atoms, 18 k-points, bands at 6 k-points, spin-polarised): 83 s on 32 vCPUs (Intel Xeon).", "r²SCAN single point with independent-particle optics (26 atoms, 72 k-points, 270 bands, k·p interpolation between the k-points, spin-polarised): 4.8 min on 16 vCPUs (Intel Xeon).", "r²SCAN single point with independent-particle optics (26 atoms, 72 k-points, 1 k-point for the optics, 87 empty bands, spin-polarised): 61 s on 16 vCPUs (Intel Xeon).", "Together these used 2.3 vCPU-hours."]}}